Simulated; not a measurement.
{"formula": "MnFeAl", "space_group": "I4mm", "property": "electric field gradients and quadrupole couplings", "method": {"name": "r²SCAN", "program": "dft", "known_error": "In our tests on 74 crystals, none a known magnet or with a U, 83 quadrupole couplings lay typically 10% from the measured ones, but small ones can be far off, and in four salts with nearly degenerate d orbitals Fe's Mössbauer splittings were mostly 1.6 to 3 times too large."}, "notes": ["The gradients are for atoms at rest. Vzz is the tensor's principal value of largest size. A coupling is the size of eQVzz/h, for the isotope's tabulated quadrupole moment Q (Stone, IAEA, INDC(NDS)-0833, 2021).", "The gradients are those of the magnetic state, whose order, uneven filling of the orbitals or slight distortion can give a site a gradient or an asymmetry that the structure's symmetry forbids. Where it makes a site's atoms differ, the largest is given. An NQR line leaves out the hyperfine field of that order, which would split it.", "The remaining notes are on the crystal's structure and ground state.", "r²SCAN puts the magnetic metals Cr, Fe and Co too low in energy beside many of their compounds, so one that has been made can seem unstable, most of all where that element is among its competing phases.", "r²SCAN can give a metal moments that are too large, or that the real one lacks, and can choose the wrong order.", "r²SCAN's large moments on Mn made several metals' volumes over 5% too large in our tests."], "caution": "Some of these results are doubtful; see the notes after them.", "values": {"sites": {"Mn": {"Vzz_1e21_V_per_m2": -0.73, "asymmetry": 0.0, "isotope": "55Mn", "quadrupole_coupling_size_MHz": 5.84, "highest_NQR_line_MHz": 1.75}, "Fe": {"Vzz_1e21_V_per_m2": 2.18, "asymmetry": 0.0}, "Al": {"Vzz_1e21_V_per_m2": -0.62, "asymmetry": 0.0, "Vzz_axis": "along c (towards a neighbouring Mn)", "isotope": "27Al", "quadrupole_coupling_size_MHz": 2.19, "highest_NQR_line_MHz": 0.656}}}, "structure": {"cell": {"a": 3.054, "c": 8.542}, "sites": [["Mn", "2a", 0, 0, 0], ["Fe", "2a", 0, 0, 0.337], ["Al", "2a", 0, 0, 0.6789]], "relaxed_in": "r²SCAN", "starting_structure": "a calculated one from the Alexandria database"}, "ground_state": {"method": "r²SCAN", "program": "dft", "energy_above_hull_meV_per_atom": 96, "magnetic_order": "ferromagnetic"}, "notes_on_the_results": {"notes": ["By Löwdin's projections, Al's p orbital along the axis of Vzz holds 0.98 electrons, and the two across it 0.86 each on average. These counts move charge from anions to cations, so they compare only between sites with like neighbours, and to about 0.03 electron. In our tests an imbalance of under 0.2 electron followed the gradient poorly.", "At Mn and Fe, a coarser mesh of k-points may change the gradient by up to a quarter, or by 0.04 × 10²¹ V/m² where it is small.", "The remaining notes are on the crystal's structure and ground state.", "The crystal's relaxation moved far from the starting structure.", "Another structure of this formula, one from Alexandria in space group P4/nmm, lies 52 meV per atom below the crystal."]}, "run_times": {"this_property": ["r²SCAN single point with electric field gradients, 2 runs (3 atoms, spin-polarised): 32 s (10,800 k-points) and 73 s (25,600 k-points) on 16 vCPUs (AMD EPYC).", "r²SCAN single point (3 atoms, 6,400 k-points, spin-polarised): 91 s on 4 vCPUs (AMD EPYC).", "Together these used 34 vCPU-minutes."]}}